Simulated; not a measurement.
{"formula": "Zr6NiAu2", "space_group": "P-62m", "property": "plasma frequency and Fermi velocity", "method": {"name": "r²SCAN", "program": "The DFT code and BoltzTraP2 26.3.1", "known_error": "In our tests on 28 metals, its plasma frequencies missed the measured ones by 13% in the median and were mostly too high, most of all in the magnets Fe and FeSn, at 1.7 and 2.6 times the measured."}, "notes": ["BoltzTraP2 interpolated the bands from 266 irreducible k-points. The sums over the Fermi surface are at 300 K, without spin–orbit coupling. The plasma frequency is Drude's, unscreened. All electrons are taken to have one mean free path λ, which isn't calculated. Correlations that make electrons heavier are left out."], "values": {"plasma_frequency_eV": 2.96, "rms_fermi_velocity_1e5_m_per_s": 2.24, "resistivity_times_mean_free_path_1e-16_ohm_m2": 14.4, "lowest_plasma_frequency_eV": 2.19, "highest_plasma_frequency_eV": 4.07, "resistivity_times_mean_free_path_along_best_axis_1e-16_ohm_m2": 8.0, "resistivity_times_mean_free_path_along_worst_axis_1e-16_ohm_m2": 23.9}, "structure": {"cell": {"a": 7.919, "c": 3.36}, "sites": [["Zr", "3f", 0.4017, 0, 0], ["Zr", "3g", 0.7536, 0, 0.5], ["Ni", "1a", 0, 0, 0], ["Au", "2d", "1/3", "2/3", 0.5]], "relaxed_in": "r²SCAN", "starting_structure": "a calculated one from the Alexandria database"}, "ground_state": {"method": "r²SCAN", "program": "dft", "energy_above_hull_meV_per_atom": 61, "magnetic_order": "none"}, "notes_on_the_results": {"notes": ["The plasma frequency is 2.19 eV in the ab plane and 4.07 along c, with a root mean square of 2.96. On their own k-mesh, these sums have 1.35 states per eV and atom at the Fermi level.", "The resistivity times λ is 23.9 × 10⁻¹⁶ Ω m² in the ab plane and 8.00 along c, with a harmonic mean of 14.4."]}, "run_times": {"this_property": ["r²SCAN single point with band energies (9 atoms, 300 k-points, bands at 56 k-points): 21 s on 4 vCPUs (AMD EPYC).", "r²SCAN single point with band energies, 4 runs (9 atoms, 300 k-points): from 8 s (bands at 132 k-points) to 26 s (bands at 320 k-points) on 16 vCPUs (AMD EPYC), summing to 69 s.", "BoltzTraP2, band interpolation and Boltzmann transport, 3 runs (9 atoms, 10 bands): from 4 s (56 irreducible k-points) to 5 s (132 irreducible k-points) on 4 vCPUs (AMD EPYC), summing to 13 s.", "Together these used 21 vCPU-minutes."]}}